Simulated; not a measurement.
{"material": "amorphous Hf₅₇Al₃₆Zr₇ oxide", "nominal_atomic_percent": {"Al": 12.77, "Hf": 20.21, "O": 64.54, "Zr": 2.48}, "how_its_cells_were_made": "The learned potential PET-MAD-S 1.6 cooled 6 melts of about 102 atoms (starting temperature 3900 to 4500 K) at 86 to 99 K/ps, with its pressure corrected to DFT's, to 45% of their starting temperature, and then to 300 K in a few ps. VASP, in r²SCAN+rVV10 without spin, then relaxed each glass's atoms and volume at 0 K. Springs kept the hot anions from pairing. So fast a quench leaves more disorder than a real glass has, and the composition may really crystallise or unmix.", "cell": "Number 1 of 6. One cell's values scatter about the glass's.", "atoms_in_the_cell": {"Al": 12, "Hf": 20, "O": 64, "Zr": 3}, "structure": {"method": "A learned potential's quench, last relaxed in r²SCAN+rVV10 by our DFT code.", "cubic_cell_side_angstrom": 10.533, "positions_angstrom": {"Al": [[8.68, 6.67, 0.76], [7.77, 1.06, 2.7], [4.03, 8.37, 10.45], [0.32, 2.1, 1.8], [7.67, 2.61, 5.38], [0.03, 1.29, 4.43], [6.85, 9.34, 0.49], [6.94, 8.43, 5.75], [2.72, 8.87, 4.59], [2.49, 2.95, 4.83], [2.45, 3.21, 7.98], [10.31, 2.77, 6.89]], "Hf": [[8.02, 8.21, 8.41], [4.82, 0.27, 5.37], [4.73, 3.54, 10.24], [3.54, 5.81, 3.81], [7.06, 4.22, 7.66], [0.08, 5.21, 3.12], [5.55, 6.24, 1.21], [1.42, 7.89, 8.86], [5.73, 8.86, 3.19], [3.81, 0.14, 8.87], [7.56, 5.58, 3.88], [1.93, 5.57, 6.31], [9.86, 5.49, 8.38], [6.76, 1.04, 8.57], [1.24, 0.16, 6.91], [10.3, 8.06, 5.4], [3.0, 0.62, 1.93], [10.37, 0.4, 9.88], [4.63, 6.72, 7.83], [1.95, 5.21, 0.56]], "O": [[5.21, 4.75, 8.34], [4.58, 7.12, 2.82], [5.43, 8.48, 1.15], [5.74, 4.8, 3.18], [3.67, 8.62, 8.63], [7.42, 6.56, 2.0], [2.8, 3.81, 9.62], [9.42, 6.25, 4.39], [7.32, 9.99, 2.06], [6.01, 9.94, 9.62], [9.38, 2.37, 5.38], [1.17, 2.03, 5.78], [1.9, 6.15, 2.49], [2.64, 6.45, 7.99], [9.56, 2.03, 0.38], [1.29, 4.52, 4.62], [3.9, 5.05, 1.02], [3.57, 10.11, 0.32], [2.37, 9.4, 2.9], [6.64, 9.92, 4.88], [8.44, 10.32, 9.0], [4.11, 2.32, 1.4], [7.23, 4.35, 5.54], [8.77, 4.31, 2.65], [0.87, 5.92, 9.62], [6.86, 1.85, 4.07], [1.49, 1.75, 3.29], [6.92, 2.17, 6.88], [3.03, 3.81, 6.43], [4.97, 6.89, 9.88], [10.43, 1.35, 8.0], [6.17, 7.98, 7.27], [0.75, 3.87, 1.58], [10.23, 6.59, 1.55], [4.75, 0.21, 3.06], [9.03, 3.79, 7.62], [5.23, 0.22, 7.33], [7.81, 7.97, 10.44], [1.49, 10.02, 8.96], [9.87, 7.66, 8.77], [0.89, 4.04, 7.65], [1.33, 1.07, 0.76], [7.24, 2.89, 9.33], [2.82, 10.29, 5.67], [0.0, 10.27, 5.32], [8.57, 8.49, 6.41], [10.34, 8.52, 3.46], [6.31, 4.53, 0.48], [0.08, 6.31, 6.67], [10.44, 9.25, 0.45], [9.54, 1.34, 2.91], [4.01, 6.1, 5.79], [8.86, 5.21, 10.3], [7.84, 6.09, 8.02], [4.14, 2.03, 4.78], [4.95, 1.76, 9.38], [1.93, 7.29, 4.85], [3.41, 3.87, 3.53], [6.79, 7.38, 4.39], [6.92, 2.22, 1.65], [2.67, 1.48, 7.93], [2.41, 7.6, 0.27], [1.06, 8.65, 6.94], [4.45, 8.78, 4.78]], "Zr": [[5.17, 2.8, 3.09], [0.88, 8.28, 1.88], [8.14, 3.5, 0.65]]}}, "density": {"method": "The volume that VASP's r²SCAN+rVV10 gave after the learned potential's quench.", "known_error": "It was 4% from the measured density (root mean square) in 45 oxide glasses and dense films.", "g_per_cm3": 7.38}, "thermal_conductivity": {"method": "Calculated by the harmonic theory of Allen and Feldman, in r²SCAN+rVV10 without spin, by our plane-wave PAW DFT code. That relaxed the cell's atoms again at its volume, to 0.003 eV/Å, and found its force constants by perturbation theory, at 500 eV and Γ. They were interpolated to 4×4×4 wavevectors, with the long-ranged forces of the Born charges. A mode's diffusivity sums its couplings to the others by the heat flux, and we gave that sum's delta function a Gaussian's standard deviation of 1.3 meV, which is four spacings of the lower half of the modes. The modes have Bose–Einstein statistics, and the structure is frozen at every temperature. Anharmonicity, the long free paths of sound waves, any electrons' heat and a film's interfaces are left out.", "known_error": "It usually reads low, and it failed its check on films. For about 55 bulk oxide glasses at room temperature, it gave a median 0.8 of the measured value, and 0.65 to 1.1 for eight in ten. About a quarter of those were measured as diffusivities, which we multiplied by our own heat capacities. For 19 oxide and nitride films the median was 0.8 too, but that range was 0.5 to 1.6, and it predicted the changes between one laboratory's films no better than assuming none. In–Zn and In–Ga–Zn oxides read 0.45 to 0.75, and no oxide of Hf or Zr could be checked. Other temperatures are nearly unchecked, and the cold values can be much lower still, as Si₃N₄'s was at 100 K.", "at_300_k_w_per_m_k": 0.9, "along_x_y_and_z_at_300_k_w_per_m_k": [0.876, 0.887, 0.936], "by_temperature_w_per_m_k": {"100 K": 0.396, "150 K": 0.575, "200 K": 0.715, "250 K": 0.821, "300 K": 0.9, "400 K": 1.0, "500 K": 1.06, "600 K": 1.09}}, "dielectric_response": {"method": "Perturbation theory in r²SCAN+rVV10 by our DFT code, on a shifted 2×2×2 mesh, with the ions' part from the harmonic modes at Γ. One soft mode can dominate that part in a cell.", "known_error": "These weren't themselves checked against measurements. In 356 oxide cells both constants were a median 2% above those of a method in VASP, whose static constant erred by about 25% against measured oxides. That one was 1.6 to 1.8 times too high for five of nine films with much La or Zr, and only 0.4 to 0.6 of the four highest measured constants, those of Nb₂O₅, SrTa₂O₆, LaLuO₃ and a bismuth borate.", "electronic_dielectric_constant": 3.98, "static_dielectric_constant": 20.7, "mean_born_charges_e": {"Al": 2.95, "Hf": 4.96, "O": -2.34, "Zr": 5.04}}, "run_times": ["r²SCAN+rVV10 relaxation, perturbation theory with a field and Allen–Feldman sums in our DFT code (99 atoms): 632 s on 16 vCPUs (AMD EPYC)."]}